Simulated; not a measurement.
{"molecule": "Rh(acac)(CO)", "what": "How (acetylacetonato)(carbonyl)rhodium ionises, takes up an electron and breaks into ions, in the gas", "formula": "C6H7O3Rh", "ligands": {"acac": "acetylacetonato", "CO": "carbonyl"}, "about": "Each species is calculated as one molecule in vacuum, in its lowest form found. Molecules are chosen to fill series, and some have never been made.", "series": ["The ions of M(acac)(CO), in the gas", "The ions of Rh(CO)X, in the gas", "The ions of Rh(acac)L (L neutral), in the gas", "The ions of Rh(acac)(CO)ₙ, in the gas", "Ions by the loss of acac from M(acac)(CO), in the gas", "Ions by the loss of X from Rh(CO)X, in the gas", "Ions by the loss of acac from Rh(acac)L (L neutral), in the gas", "Ions by the loss of acac from Rh(acac)(CO)ₙ, in the gas", "Ions by the loss of CO from M(acac)(CO), in the gas", "Ions by the loss of CO from Rh(CO)X, in the gas", "Ions by the loss of L from Rh(acac)L (L neutral), in the gas"], "method": {"program": "PySCF 2.15.1, with density fitting. Our own code converges most of its orbitals, by direct minimisation, moves the atoms, and does some of its sums in a faster order.", "structures": "Relaxed in ωB97X-D3(BJ) and def2-TZVP (def2-SVP on C and H past 12 atoms), with core potentials beyond Kr, and with diffuse s and p functions for an anion. Differences of its forces gave the harmonic vibrations. Hirshfeld's charges and spins rest on spherical, spin-restricted Hartree–Fock atoms in their ground configurations, with fractional fillings.", "search": "A neutral's shapes, conformers and spins were searched with the learned potential OrbMol-v2, and then with DFT. Each ion was relaxed in its likely spins, first in def2-SVP, from the neutral's structure, from forms that the potential proposed and, with up to 8 atoms, from stretched and bent ones. It's the lowest form that any start reached, even if its bonds changed. Other isomers weren't searched for, and may lie lower.", "energies": "Differences of single points on those structures, with all electrons and scalar relativity (X2C), in x2c-TZVPPall with diffuse s, p and d functions (on H, x2c-TZVPall with a diffuse s). Each electronic state is the lowest found in ωB97X-D3(BJ), and the other methods start from it. Open shells are unrestricted, and so is a singlet where that was found to lower it. The main method is ωB97M-V, whose VV10 term is added after convergence, and B2GP-PLYP is a double hybrid. Each species has the spin that is lowest in ωB97M-V, unless all three other functionals put another lower. PBE0, and r²SCAN more so, tend to spread a hole or an extra electron too widely, which makes such ions too stable. An anion counts only if it holds its electron, in ωB97M-V and at its own structure, since the energy of one that doesn't depends on the basis.", "shared_terms": "Every method's value includes the same spin–orbit shift, from two-component X2C with Boettger's screening, in a split-valence basis, with 30% exact and 70% non-collinear Slater exchange, whose spin part is scaled where a transition metal's spin would otherwise change. In tests that scaling itself lowered a state by up to 0.14 eV (2% of an ionisation energy), and which states had it isn't recorded. The shift can also miss much of a degenerate level's lowering, which matters most in small radicals of heavy metals. Adiabatic values and thresholds are for 0 K, with the same unscaled zero-point energies. Vertical ones have none. An affinity is positive where the anion lies below the neutral.", "neutrals_whose_search_was_refined_in_PBE0-D3(BJ)_in_dft": ["Rh(acac)(CO)", "acac", "Rh(acac)", "CO"]}, "checks_against_measurements": ["On 24 measured vertical ionisation energies of transition metals' compounds (d⁰ and d¹⁰ halides and oxides, metallocenes and two carbonyls), ωB97M-V is off by a mean of 0.22 eV (2.3%), which passes the limit of 5% that was set beforehand, as do its trends. It had no case like this one, so this counts as unchecked.", "On 23 measured adiabatic ionisation energies of transition metals' compounds (small oxides, carbonyls, Cp compounds and three monofluorides), ωB97M-V is off by a mean of 0.22 eV (2.9%), which passes the limit of 5% that was set beforehand, as do its trends. It had no case like this one, so this counts as unchecked.", "On 36 measured adiabatic electron affinities of transition metals' compounds (mostly oxides and carbonyls, with only two halides), ωB97M-V is off by a mean of 0.20 eV (9.8%), which passes the limit of 12% that was set beforehand, as do its trends. It had no case like this one, so this counts as unchecked.", "On 14 measured vertical detachment energies (two thirds of them of metal halides' closed-shell anions), ωB97M-V is off by a mean of 0.13 eV (2.7%), but that is too few to judge. It gave no value for 1 more. Its mean signed error is -2.0%, and its largest is 0.22 eV. Its differences between related molecules are 17% off, and 5 of the 5 that are clearly not zero have the right sign. The other methods' mean errors are PBE0-D3(BJ) 11.1% on 14, r²SCAN-D4 15.0% on 14, B2GP-PLYP-D3(BJ) 5.4% on 14, CCSD(T) 1.2% on 14.", "On 16 measured thresholds of dissociative ionisation (of halomethanes, three hydrides and three carbonyls), ωB97M-V is off by a mean of 0.25 eV (2.1%), which passes the limit of 3% that was set beforehand, as do its trends. It had no case like this one, so this counts as unchecked.", "Vertical affinities and the other thresholds have no check of their own."], "check_of_the_search": "120 of these molecules, of up to 25 atoms, were drawn at random and calculated again from other starts, with twice the search. Of 63 main-group ones, 59 kept their ionisation energies and adiabatic affinity within 0.05 eV (about 0.5% of an ionisation energy), and in 1 a value changed by over 0.2 eV or only one search found the ion. Of 57 with a transition metal, 54 kept their ionisation energies and adiabatic affinity within 0.05 eV (about 0.5% of an ionisation energy), and in none a value changed by over 0.2 eV or only one search found the ion.", "check_in_a_second_code": "Psi4 1.11 repeated ωB97M-V's single points for 56 small molecules drawn at random, from its own first guess and with no search for the electronic state. Of 99 adiabatic ionisation energies and affinities, 88 agree within 0.02 eV (about 0.2% of an ionisation energy, or 1% of an affinity), and 9 differ by over 0.1 eV. In 8 of those Psi4's total energies are the higher, as they would be if it stopped in a higher state. The median difference is 0.3 meV. ", "doubts": ["Some of these results are doubtful; see the notes after them."], "ionisation": {"vertical_ionisation_energy": {"eV": {"ωB97M-V": 7.68, "PBE0-D3(BJ)": 7.58, "r²SCAN-D4": 7.53, "B2GP-PLYP-D3(BJ)": 7.82}, "agreement": "They agree on its sign, and span 0.29 eV (4% of ωB97M-V's).", "of_which_eV": {"spin–orbit": -0.03}}, "adiabatic_ionisation_energy": {"eV": {"ωB97M-V": 7.45, "PBE0-D3(BJ)": 7.45, "r²SCAN-D4": 7.48, "B2GP-PLYP-D3(BJ)": 7.68}, "agreement": "They agree on its sign, and span 0.23 eV (3% of ωB97M-V's).", "of_which_eV": {"zero-point": 0.0, "spin–orbit": -0.04}}, "the_ion's_relaxation_from_the_neutral's_structure_in_ωB97M-V_eV": -0.22, "the_orbital_that_is_emptied_in_ωB97M-V": {"percent_on": {"Rh 4d": 83, "Rh 5s": 9, "O 2p": 4}, "rms_radius_Å": 1.2, "without_that_electron_it_is_a": "doublet"}}, "attachment": {"vertical_electron_affinity": {"eV": {"ωB97M-V": 0.88, "PBE0-D3(BJ)": 1.06, "r²SCAN-D4": 1.24, "B2GP-PLYP-D3(BJ)": 1.34}, "agreement": "They agree on its sign, and span 0.46 eV (52% of ωB97M-V's).", "of_which_eV": {"spin–orbit": -0.01}}, "adiabatic_electron_affinity": {"eV": {"ωB97M-V": 1.44, "PBE0-D3(BJ)": 1.5, "r²SCAN-D4": 1.6, "B2GP-PLYP-D3(BJ)": 1.78}, "agreement": "They agree on its sign, and span 0.34 eV (24% of ωB97M-V's).", "of_which_eV": {"zero-point": 0.08, "spin–orbit": 0.0}}, "anion's_vertical_detachment_energy": {"eV": {"ωB97M-V": 2.06, "PBE0-D3(BJ)": 2.12, "r²SCAN-D4": 2.22, "B2GP-PLYP-D3(BJ)": 2.56}, "agreement": "They agree on its sign, and span 0.50 eV (24% of ωB97M-V's).", "of_which_eV": {"spin–orbit": -0.03}}, "the_ion's_relaxation_from_the_neutral's_structure_in_ωB97M-V_eV": -0.47, "the_extra_electron's_orbital_in_the_relaxed_anion_in_ωB97M-V": {"percent_on": {"Rh 4d": 52, "Rh 5s": 31, "O 2p": 6, "C 2p": 4}, "rms_radius_Å": 1.6, "note": "One of the two states is a broken-symmetry singlet, which can make this orbital too local.", "without_that_electron_it_is_a": "singlet"}}, "breaking": {"a_threshold_is": "The least energy that an electron has to bring, for two parts at rest in their lowest forms. An ion can appear later than that, since no barrier or rate of breaking is calculated, and attachment happens only at the molecule's resonances, which aren't calculated either. A negative threshold means that the step gives out energy. To break a bond into neutrals or an ion pair, an electron usually has to excite the molecule first, which can take several eV more than the energy given. Only the breaks that are listed were calculated, and another, such as one within a ligand or the loss of H2 or HX, may need less.", "breaks": [{"parts": [{"species": "Rh(CO)", "name": "carbonylrhodium", "spins": {"Rh(CO)": "doublet", "Rh(CO)⁺": "triplet", "Rh(CO)⁻": "singlet"}, "in_ωB97M-V_eV": {"adiabatic ionisation energy": 7.68, "adiabatic electron affinity": 0.85}}, {"species": "acac", "name": "the neutral radical of the acetylacetonato ligand", "spins": {"acac": "doublet", "acac⁺": "singlet", "acac⁻": "singlet"}, "in_ωB97M-V_eV": {"adiabatic ionisation energy, to acac⁺ (rearranged)": 8.28, "adiabatic electron affinity": 2.71}, "notes": ["acac⁺ has 1 new O–C contact at a bonding distance (1.54 Å).", "In the search's def2-SVP, the lowest form with the neutral's bonds is a triplet 1.3 eV higher, which may not be a minimum."]}], "thresholds": [{"bond dissociation energy at 0 K": "Rh(acac)(CO) → Rh(CO) + acac", "eV": {"ωB97M-V": 3.32, "PBE0-D3(BJ)": 3.42, "r²SCAN-D4": 3.69, "B2GP-PLYP-D3(BJ)": 3.5}, "agreement": "They agree on its sign, and span 0.37 eV (11% of ωB97M-V's).", "of_which_eV": {"zero-point": -0.15, "spin–orbit": -0.06}}, {"dissociative ionisation": "e⁻ + Rh(acac)(CO) → Rh(CO)⁺ + acac + 2 e⁻", "eV": {"ωB97M-V": 11.0, "PBE0-D3(BJ)": 11.21, "r²SCAN-D4": 11.63, "B2GP-PLYP-D3(BJ)": 11.47}, "agreement": "They agree on its sign, and span 0.63 eV (6% of ωB97M-V's).", "of_which_eV": {"zero-point": -0.15, "spin–orbit": -0.05}, "dissociation_energy_of_Rh(acac)(CO)⁺_into_these_in_ωB97M-V_eV": 3.55}, {"dissociative ionisation": "e⁻ + Rh(acac)(CO) → Rh(CO) + acac⁺ (rearranged) + 2 e⁻", "eV": {"ωB97M-V": 11.6, "PBE0-D3(BJ)": 11.79, "r²SCAN-D4": 12.11, "B2GP-PLYP-D3(BJ)": 11.81}, "agreement": "They agree on its sign, and span 0.51 eV (4% of ωB97M-V's).", "of_which_eV": {"zero-point": -0.13, "spin–orbit": -0.06}, "dissociation_energy_of_Rh(acac)(CO)⁺_into_these_in_ωB97M-V_eV": 4.15}, {"dissociative attachment": "e⁻ + Rh(acac)(CO) → Rh(CO)⁻ + acac", "eV": {"ωB97M-V": 2.47, "PBE0-D3(BJ)": 2.24, "r²SCAN-D4": 2.28, "B2GP-PLYP-D3(BJ)": 1.91}, "agreement": "They agree on its sign, and span 0.56 eV (23% of ωB97M-V's).", "of_which_eV": {"zero-point": -0.15, "spin–orbit": 0.02}, "dissociation_energy_of_Rh(acac)(CO)⁻_into_these_in_ωB97M-V_eV": 3.9}, {"dissociative attachment": "e⁻ + Rh(acac)(CO) → Rh(CO) + acac⁻", "eV": {"ωB97M-V": 0.61, "PBE0-D3(BJ)": 0.73, "r²SCAN-D4": 0.98, "B2GP-PLYP-D3(BJ)": 0.69}, "agreement": "They agree on its sign, and span 0.37 eV (61% of ωB97M-V's).", "of_which_eV": {"zero-point": -0.14, "spin–orbit": -0.06}, "dissociation_energy_of_Rh(acac)(CO)⁻_into_these_in_ωB97M-V_eV": 2.04}, {"ion pair": "e⁻ + Rh(acac)(CO) → Rh(CO)⁺ + acac⁻ + e⁻", "eV": {"ωB97M-V": 8.29, "PBE0-D3(BJ)": 8.53, "r²SCAN-D4": 8.92, "B2GP-PLYP-D3(BJ)": 8.66}, "agreement": "They agree on its sign, and span 0.63 eV (8% of ωB97M-V's).", "of_which_eV": {"zero-point": -0.14, "spin–orbit": -0.05}}]}, {"parts": [{"species": "Rh(acac)", "name": "(acetylacetonato)rhodium", "spins": {"Rh(acac)": "singlet", "Rh(acac)⁺": "doublet", "Rh(acac)⁻": "doublet"}, "in_ωB97M-V_eV": {"adiabatic ionisation energy": 6.99, "adiabatic electron affinity": 0.54}}, {"species": "CO", "name": "carbon monoxide", "spins": {"CO": "singlet", "CO⁺": "doublet"}, "in_ωB97M-V_eV": {"adiabatic ionisation energy": 14.21}, "notes": ["No form of CO⁻ was found that holds its electron and lies less than 1 eV above CO, in ωB97X-D3(BJ) and without zero-point energy."]}], "thresholds": [{"bond dissociation energy at 0 K": "Rh(acac)(CO) → Rh(acac) + CO", "eV": {"ωB97M-V": 2.01, "PBE0-D3(BJ)": 2.39, "r²SCAN-D4": 2.7, "B2GP-PLYP-D3(BJ)": 2.52}, "agreement": "They agree on its sign, and span 0.69 eV (34% of ωB97M-V's).", "of_which_eV": {"zero-point": -0.11, "spin–orbit": -0.04}}, {"dissociative ionisation": "e⁻ + Rh(acac)(CO) → Rh(acac)⁺ + CO + 2 e⁻", "eV": {"ωB97M-V": 8.99, "PBE0-D3(BJ)": 9.22, "r²SCAN-D4": 9.42, "B2GP-PLYP-D3(BJ)": 9.4}, "agreement": "They agree on its sign, and span 0.43 eV (5% of ωB97M-V's).", "of_which_eV": {"zero-point": -0.09, "spin–orbit": -0.05}, "dissociation_energy_of_Rh(acac)(CO)⁺_into_these_in_ωB97M-V_eV": 1.54}, {"dissociative ionisation": "e⁻ + Rh(acac)(CO) → Rh(acac) + CO⁺ + 2 e⁻", "eV": {"ωB97M-V": 16.22, "PBE0-D3(BJ)": 16.37, "r²SCAN-D4": 16.54, "B2GP-PLYP-D3(BJ)": 16.54}, "agreement": "They agree on its sign, and span 0.32 eV (2% of ωB97M-V's).", "of_which_eV": {"zero-point": -0.11, "spin–orbit": -0.04}, "dissociation_energy_of_Rh(acac)(CO)⁺_into_these_in_ωB97M-V_eV": 8.77}, {"dissociative attachment": "e⁻ + Rh(acac)(CO) → Rh(acac)⁻ + CO", "eV": {"ωB97M-V": 1.47, "PBE0-D3(BJ)": 1.76, "r²SCAN-D4": 1.95, "B2GP-PLYP-D3(BJ)": 2.0}, "agreement": "They agree on its sign, and span 0.53 eV (36% of ωB97M-V's).", "of_which_eV": {"zero-point": -0.16, "spin–orbit": -0.03}, "dissociation_energy_of_Rh(acac)(CO)⁻_into_these_in_ωB97M-V_eV": 2.91}, {"ion pair": "e⁻ + Rh(acac)(CO) → Rh(acac)⁻ + CO⁺ + e⁻", "eV": {"ωB97M-V": 15.69, "PBE0-D3(BJ)": 15.74, "r²SCAN-D4": 15.78, "B2GP-PLYP-D3(BJ)": 16.02}, "agreement": "They agree on its sign, and span 0.33 eV (2% of ωB97M-V's).", "of_which_eV": {"zero-point": -0.16, "spin–orbit": -0.03}}]}], "notes": ["In ωB97M-V the lowest dissociative ionisation here is e⁻ + Rh(acac)(CO) → Rh(acac)⁺ + CO + 2 e⁻, at 8.99 eV. It's the lowest in the other methods too.", "In ωB97M-V the lowest dissociative attachment here is e⁻ + Rh(acac)(CO) → Rh(CO) + acac⁻, at 0.61 eV. It's the lowest in the other methods too."]}, "structures": [{"species": "Rh(acac)(CO)", "spin": "singlet", "in_ωB97X-D3(BJ)": {"parts": [{"part": "Rh", "count": 1, "Hirshfeld_charge_e": 0.26}, {"part": "acac", "count": 1, "distances_Å": {"Rh–O": [1.984, 1.995]}, "Hirshfeld_charge_e": -0.19}, {"part": "CO", "count": 1, "distances_Å": {"Rh–C": 1.851}, "Hirshfeld_charge_e": -0.07}], "angles_degrees": {"C–Rh–O": [89, 177], "O–Rh–O": [94]}, "zero_point_energy_eV": 3.335, "atoms_Å": "Rh 0.000 0.000 0.000; C 3.741 -0.589 -1.928; C 2.305 -0.831 -1.526; O 1.851 0.041 -0.713; C 1.621 -1.941 -2.053; C 0.290 -2.298 -1.776; C -0.309 -3.524 -2.419; O -0.490 -1.656 -1.000; H 4.370 -0.579 -1.024; H 3.820 0.405 -2.393; H 4.114 -1.350 -2.625; H 2.176 -2.582 -2.738; H -0.650 -4.212 -1.630; H 0.402 -4.042 -3.075; H -1.195 -3.227 -3.000; C 0.364 1.536 0.967; O 0.609 2.486 1.558"}}, {"species": "Rh(acac)(CO)⁺", "spin": "doublet", "⟨S²⟩_in_ωB97M-V": 0.75, "spins_relaxed": ["doublet", "quartet"], "starts_relaxed": {"by the learned potential": 28, "by DFT": 3}, "in_ωB97X-D3(BJ)": {"parts": [{"part": "Rh", "count": 1, "Hirshfeld_charge_e": 0.68, "Hirshfeld_spin": 0.97}, {"part": "acac", "count": 1, "distances_Å": {"Rh–O": [1.936, 1.936]}, "Hirshfeld_charge_e": 0.14, "Hirshfeld_spin": 0.02}, {"part": "CO", "count": 1, "distances_Å": {"Rh–C": 1.994}, "Hirshfeld_charge_e": 0.18, "Hirshfeld_spin": 0.0}], "angles_degrees": {"C–Rh–O": [88, 177], "O–Rh–O": [95]}, "zero_point_energy_eV": 3.334, "atoms_Å": "Rh 0.000 0.000 0.000; C 2.716 1.468 -2.843; C 1.803 0.491 -2.162; O 1.235 0.997 -1.108; C 1.632 -0.800 -2.661; C 0.806 -1.793 -2.109; C 0.699 -3.150 -2.732; O 0.094 -1.623 -1.052; H 3.495 1.788 -2.134; H 2.141 2.362 -3.129; H 3.185 1.031 -3.733; H 2.189 -1.058 -3.560; H 1.003 -3.909 -1.994; H 1.320 -3.240 -3.631; H -0.354 -3.346 -2.987; C -0.160 1.624 1.146; O -0.211 2.564 1.758"}}, {"species": "Rh(acac)(CO)⁻", "spin": "doublet", "⟨S²⟩_in_ωB97M-V": 0.76, "spins_relaxed": ["doublet", "quartet"], "starts_relaxed": {"by the learned potential": 24, "by DFT": 3}, "in_ωB97X-D3(BJ)": {"parts": [{"part": "Rh", "count": 1, "Hirshfeld_charge_e": -0.02, "Hirshfeld_spin": 0.91}, {"part": "acac", "count": 1, "distances_Å": {"Rh–O": [2.161, 2.33]}, "Hirshfeld_charge_e": -0.6, "Hirshfeld_spin": 0.06}, {"part": "CO", "count": 1, "distances_Å": {"Rh–C": 1.792}, "Hirshfeld_charge_e": -0.38, "Hirshfeld_spin": 0.02}], "angles_degrees": {"C–Rh–O": [107, 171], "O–Rh–O": [83]}, "zero_point_energy_eV": 3.258, "atoms_Å": "Rh 0.000 0.000 0.000; C 3.982 -0.887 -2.180; C 2.533 -1.023 -1.715; O 2.134 -0.143 -0.925; C 1.787 -2.126 -2.223; C 0.444 -2.429 -1.924; C -0.171 -3.663 -2.577; O -0.334 -1.790 -1.164; H 4.641 -0.889 -1.297; H 4.105 0.088 -2.679; H 4.294 -1.687 -2.868; H 2.305 -2.800 -2.910; H -0.519 -4.347 -1.787; H 0.531 -4.196 -3.236; H -1.054 -3.355 -3.158; C -0.006 1.452 1.050; O 0.032 2.409 1.725"}}], "notes_on_the_results": {"doubts": ["ωB97M-V lies 0.38 eV outside the other functionals' range for Rh(acac)(CO) → Rh(acac) + CO, so the main value is unsure. In smaller compounds of transition metals where it did so, CCSD(T) usually lay towards the others.", "The methods disagree on the spin of Rh(acac): the triplet is lower in B2GP-PLYP-D3(BJ), by up to 0.03 eV. The relaxed Rh(acac) is taken as the singlet in every method.", "In ωB97M-V, Rh(acac) is a mixture of spins (⟨S²⟩ is 0.41, against 0.00 for a pure singlet), and no energy is corrected for that.", "The methods disagree on the spin of Rh(acac)⁻: the quartet is lower in B2GP-PLYP-D3(BJ), by up to 0.12 eV. The relaxed Rh(acac)⁻ is taken as the doublet in every method.", "In ωB97M-V, Rh(acac)⁻ is a mixture of spins (⟨S²⟩ is 1.20, against 0.75 for a pure doublet), and no energy is corrected for that.", "In ωB97M-V, Rh(acac)(CO) at the anion's structure is a mixture of spins (⟨S²⟩ is 0.48, against 0.00 for a pure singlet), and no energy is corrected for that."]}, "run_times": ["ωB97X-D3(BJ) relaxations of a neutral species, with its vibrations, and its single points in four functionals and with spin–orbit coupling, and its ions at that structure, its Hartree–Fock orbitals and its dipole in small fields, in PySCF, 3 runs (14 to 17 atoms): 653 to 2,031 s each on 8 vCPUs (AMD EPYC).", "search over the ions' shapes, conformers and spins, with the learned potential OrbMol-v2, 4 runs (3 to 17 atoms): 18 to 151 s each on 4 vCPUs (AMD EPYC).", "ωB97X-D3(BJ) relaxations of a cation, with its vibrations, and its single points in four functionals and with spin–orbit coupling, in PySCF, 3 runs (14 to 17 atoms): 431 to 2,240 s each on 8 vCPUs (AMD EPYC).", "ωB97X-D3(BJ) relaxations of an anion, with its vibrations, and its single points in four functionals and with spin–orbit coupling, in PySCF, 3 runs (14 to 17 atoms): 517 to 2,849 s each on 8 vCPUs (AMD EPYC, Intel Xeon).", "search over shapes, conformers and spins, with the learned potential OrbMol-v2 (3 atoms): 13 s on 4 vCPUs (AMD EPYC).", "ωB97X-D3(BJ) relaxations of a neutral species, with its vibrations, and its single points in four functionals and with spin–orbit coupling, and its ions at that structure, its Hartree–Fock orbitals and its dipole in small fields, in PySCF, 2 runs (2 to 3 atoms): 21 to 331 s each on 4 vCPUs (AMD EPYC).", "ωB97X-D3(BJ) relaxations of a cation, with its vibrations, and its single points in four functionals and with spin–orbit coupling, in PySCF, 2 runs (2 to 3 atoms): 26 to 246 s each on 4 vCPUs (AMD EPYC).", "ωB97X-D3(BJ) relaxations of an anion, with its vibrations, and its single points in four functionals and with spin–orbit coupling, in PySCF (3 atoms): 273 s on 4 vCPUs (AMD EPYC).", "ωB97X-D3(BJ) relaxations of an anion, in PySCF (2 atoms): 14 s on 4 vCPUs (AMD EPYC).", "a repeat of two charges' ωB97M-V single points, for the orbital between them, in PySCF (17 atoms): 317 s on 8 vCPUs (AMD EPYC)."]}